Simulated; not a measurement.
{"formula": "LiLa2VO6", "space_group": "P-1", "property": "band gap under pressure", "method": {"name": "r²SCAN, from cells of slightly less and more volume with the shape and atoms relaxed, at 0 K", "program": "dft", "known_error": "In our tests of r²SCAN on nine mostly stiff crystals without moments, the gap's dE/d ln V was on average 1.0 eV from the measured one and its dE/dP 7 meV per GPa, though a soft crystal's error per GPa can be many times that."}, "notes": ["The remaining notes are on the crystal's structure and ground state.", "In a chromate or an alkali metal's vanadate, the gap in r²SCAN can be too wide, as four were by 15 to 23% in our tests."], "structure": {"cell": {"a": 5.822, "b": 5.81, "c": 8.52, "alpha": 98.07, "beta": 100.77, "gamma": 92.75}, "sites": [["Li", "2i", 0.1648, 0.1644, 0.5003], ["La", "2i", 0.2098, 0.475, 0.8511], ["La", "2i", 0.2951, 0.0393, 0.1498], ["V", "2i", 0.2903, 0.6787, 0.4394], ["O", "2i", 0.0045, 0.7497, 0.9978], ["O", "2i", 0.0746, 0.8569, 0.3668], ["O", "2i", 0.1721, 0.4017, 0.3591], ["O", "2i", 0.3435, 0.7261, 0.6441], ["O", "2i", 0.4737, 0.2405, 0.6387], ["O", "2i", 0.4934, 0.248, 0.9929]], "relaxed_in": "r²SCAN", "starting_structure": "a measured one from the Crystallography Open Database"}, "values": {"gap_slope_with_pressure_meV_per_GPa": -33.6, "gap_slope_with_log_volume_eV": 3.42, "least_direct_gap_slope_with_log_volume_eV": 3.52, "hydrostatic_bulk_modulus_GPa": 102}, "ground_state": {"method": "r²SCAN", "program": "dft", "energy_above_hull_meV_per_atom": 0, "band_gap_eV": 3.32, "magnetic_order": "none"}, "notes_on_the_results": {"notes": ["With 2% less and more volume (steps of 0.02 in ln V), and the shape and atoms relaxed, the pressure changes by +2.14 and −1.93 GPa, which is a bulk modulus of 102 GPa. Each 1% of volume changes a by 0.36%, b by 0.33% and c by 0.33%, and the angles too.", "The r²SCAN gap changes by −67 meV when squeezed and by +70 meV when stretched, so dE/d ln V is 3.42 eV and dE/dP is −33.6 meV per GPa.", "The least direct gap changes by −68 meV when squeezed and by +73 meV when stretched, so its dE/d ln V is 3.52 eV and its dE/dP is −34.6 meV per GPa."]}, "run_times": {"this_property": ["r²SCAN relaxation in a fixed cell, 9 runs (20 atoms, 160 k-points): from 24 s (3 steps) to 62 s (6 steps) on 16 vCPUs (AMD EPYC), summing to 6.2 min.", "r²SCAN single point with band energies, 3 runs (20 atoms, 36 k-points, bands at 83 k-points): 11 to 15 s each on 16 vCPUs (AMD EPYC), summing to 41 s.", "Together these used 1.8 vCPU-hours."]}}